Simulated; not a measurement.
{"formula": "Ru2HfSn", "space_group": "Fm-3m", "property": "relaxed structure and ground state", "method": {"name": "r²SCAN+rVV10", "program": "dft", "spin_orbit_shift_from": {"band gap": "r²SCAN+rVV10+SOC", "formation energy": "r²SCAN+rVV10+SOC"}, "in_general": "The crystal is relaxed with density functional theory in a plane-wave PAW code, using r²SCAN+rVV10, with spin. That is r²SCAN, a meta-GGA functional, with the nonlocal rVV10 term for dispersion forces. DFT starts from a learned potential's guess (PET-MAD or PET-OMat) where that lies near the starting structure, and from the starting structure too where the guess goes far. A few collinear magnetic orders are tried wherever a moment survives, and the relaxation keeps the starting symmetry unless such an order lowers it. All this is at 0 K, for perfectly ordered crystals, without zero-point energy, spin–orbit coupling or a Hubbard U.", "caveats": ["In tests, the formation energies of hafnium's oxides and nitrides differed by up to 0.07 eV per atom between programs that used the same functional."]}, "values": {"volume_Å3_per_atom": 16.25, "density_g_per_cm3": 12.75, "formation_energy_eV_per_atom": -0.711, "cohesive_energy_eV_per_atom": 6.6, "band_gap_eV": 0.0, "formation_energy_with_spin_orbit_eV_per_atom": -0.712, "band_gap_with_spin_orbit_eV": 0.0, "magnetic_order": "none"}, "structure": {"cell": {"a": 6.383}, "sites": [["Ru", "8c", 0.25, 0.25, 0.25], ["Hf", "4a", 0, 0, 0], ["Sn", "4b", 0.5, 0.5, 0.5]], "relaxed_in": "r²SCAN+rVV10", "starting_structure": "a calculated one from the Materials Project", "before_relaxation": {"space_group": "Fm-3m", "cell": {"a": 6.402}, "sites": [["Ru", "8c", 0.25, 0.25, 0.25], ["Hf", "4a", 0, 0, 0], ["Sn", "4b", 0.5, 0.5, 0.5]]}}, "notes_on_the_results": {"notes": ["Relaxed Ru₂HfSn: space group Fm-3m, 4 atoms in the primitive cell, 16.25 Å³ per atom, 12.75 g/cm³", "Neighbours: Ru has 4 Hf at 2.76 Å, 4 Sn at 2.76 Å and 6 Ru at 3.19 Å. Hf has 8 Ru at 2.76 Å and 6 Sn at 3.19 Å. Sn has 8 Ru at 2.76 Å and 6 Hf at 3.19 Å.", "Formation energy: −0.711 eV per atom, from hcp Ru (space group P6_3/mmc), hcp Hf (space group P6_3/mmc) and grey Sn (space group Fd-3m).", "Magnetism: no moments. No lower state came from starting with parallel spins.", "Band gap (r²SCAN+rVV10): none, as the valence and conduction bands overlap, by at least 0.09 eV. The density of states at the Fermi level, averaged over about 0.1 eV, is 0.03 per eV per atom.", "Band gap in r²SCAN+rVV10, with spin–orbit coupling: none, as the valence and conduction bands overlap by at least 0.08 eV. Without it there is none, as they overlap by at least 0.09 eV. The two overlaps come from different k-points, so a change in them needn't all be the coupling's. The coupling hardly changes the density of states at the Fermi level.", "In r²SCAN+rVV10 the coupling lowers the formation energy by 0.001 eV per atom, to −0.712."]}, "run_times": {"this_calculation": ["The learned potential PET-MAD, first guess at the structure, which DFT may not use (4 atoms): 13 s on 4 vCPUs (AMD EPYC).", "r²SCAN+rVV10 single point, 4 runs (4 atoms): from 5 s (5×5×5 k-mesh, spin-polarised) to 7 s (8×8×8 k-mesh, spin-polarised, light settings) on 4 vCPUs, summing to 23 s.", "r²SCAN+rVV10 relaxation (4 atoms, 8×8×8 k-mesh, 4 steps): 10 s on 4 vCPUs (Intel Xeon).", "r²SCAN+rVV10 relaxation (4 atoms, 15×15×15 k-mesh, 3 steps): 6 s on 16 vCPUs (Intel Xeon).", "r²SCAN+rVV10 single point with band energies, 3 runs (4 atoms, 9×9×9 k-mesh): from 5 s (bands at 11 k-points) to 11 s (bands at 132 k-points) on 4 vCPUs, summing to 23 s.", "r²SCAN+rVV10 single point with density of states (4 atoms, 13×13×13 k-mesh): 5 s on 4 vCPUs (AMD EPYC).", "r²SCAN+rVV10+SOC single point with density of states (4 atoms, 13×13×13 k-mesh): 6 s on 16 vCPUs (AMD EPYC).", "r²SCAN+rVV10+SOC single point with band energies (4 atoms, 13×13×13 k-mesh, bands at 7 k-points): 8 s on 16 vCPUs (Intel Xeon).", "Together these used 10 vCPU-minutes."]}}